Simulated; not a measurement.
{"material": "amorphous Hf₅₁Ti₃₅Zr₁₄ oxide", "nominal_atomic_percent": {"Hf": 17.0, "O": 66.67, "Ti": 11.67, "Zr": 4.67}, "how_its_cells_were_made": "The learned potential PET-MAD-S 1.6 cooled 6 melts of about 100 atoms (starting temperature 3700 to 4400 K) at 81 to 98 K/ps, with its pressure corrected to DFT's, to 45% of their starting temperature, and then to 300 K in a few ps. VASP, in r²SCAN+rVV10 without spin, then relaxed each glass's atoms and volume at 0 K. Springs kept the hot anions from pairing. So fast a quench leaves more disorder than a real glass has, and the composition may really crystallise or unmix.", "cell": "Number 4 of 6. One cell's values scatter about the glass's.", "atoms_in_the_cell": {"Hf": 17, "O": 68, "Ti": 12, "Zr": 5}, "structure": {"method": "A learned potential's quench, last relaxed in r²SCAN+rVV10 by our DFT code.", "cubic_cell_side_angstrom": 10.536, "positions_angstrom": {"Hf": [[3.29, 8.59, 4.5], [1.66, 1.2, 4.72], [5.07, 4.75, 9.31], [8.16, 5.77, 4.11], [1.49, 9.73, 7.38], [5.79, 6.63, 1.16], [6.84, 1.42, 10.0], [9.44, 0.97, 1.94], [8.59, 4.38, 0.99], [9.66, 1.5, 8.34], [9.78, 7.68, 6.25], [8.24, 8.95, 0.19], [2.84, 5.81, 1.63], [6.7, 2.19, 2.84], [7.35, 3.28, 6.92], [1.16, 3.99, 9.56], [1.47, 8.84, 1.71]], "O": [[5.54, 2.8, 9.35], [5.15, 8.51, 3.91], [4.01, 5.52, 7.72], [5.71, 1.18, 1.23], [0.45, 7.79, 8.22], [5.67, 0.56, 3.62], [1.28, 8.05, 5.99], [0.3, 10.4, 8.89], [0.39, 0.67, 6.37], [9.18, 9.53, 6.66], [6.35, 2.61, 5.24], [2.58, 0.65, 8.37], [3.86, 7.54, 0.92], [2.63, 10.14, 5.67], [0.65, 0.18, 1.29], [3.76, 7.17, 5.88], [9.49, 5.5, 2.48], [10.03, 2.96, 1.72], [3.66, 1.56, 4.49], [4.17, 4.47, 5.37], [3.13, 1.55, 0.2], [5.13, 0.17, 9.42], [4.61, 5.87, 2.82], [7.38, 0.75, 7.92], [0.41, 2.1, 9.95], [6.33, 7.67, 6.97], [3.18, 8.5, 8.23], [8.96, 2.07, 6.37], [4.48, 2.27, 7.05], [7.13, 4.25, 3.03], [7.8, 2.43, 1.1], [6.84, 5.05, 0.24], [0.26, 2.95, 4.29], [7.47, 8.83, 8.77], [1.75, 5.06, 3.26], [6.29, 5.75, 4.97], [7.54, 10.21, 5.15], [1.09, 6.79, 1.14], [4.79, 3.08, 2.82], [1.84, 4.1, 0.94], [0.03, 3.35, 7.9], [2.05, 2.01, 2.74], [8.13, 2.82, 8.89], [8.24, 7.7, 4.82], [6.52, 5.06, 7.72], [2.52, 9.49, 0.05], [8.22, 9.83, 2.1], [2.82, 9.99, 2.91], [10.48, 8.23, 3.05], [4.28, 5.06, 0.49], [8.5, 7.0, 10.08], [8.64, 0.4, 10.32], [5.39, 10.2, 6.47], [5.54, 6.88, 9.49], [10.21, 6.02, 4.91], [1.69, 5.96, 9.33], [1.62, 5.08, 6.62], [9.99, 5.0, 10.22], [8.48, 4.43, 5.76], [10.27, 8.54, 0.29], [1.92, 2.69, 6.1], [7.22, 7.02, 2.59], [8.42, 1.55, 3.64], [6.23, 8.62, 0.7], [3.06, 3.49, 8.78], [8.82, 6.51, 7.5], [2.3, 7.45, 3.16], [10.48, 0.29, 3.85]], "Ti": [[5.13, 1.17, 5.46], [1.03, 3.46, 2.57], [0.01, 6.93, 9.95], [3.96, 1.64, 9.01], [5.28, 6.29, 6.41], [0.43, 6.56, 3.22], [3.22, 3.7, 6.77], [1.52, 0.6, 10.19], [7.37, 6.91, 8.5], [7.08, 9.72, 7.04], [9.23, 0.56, 5.21], [5.21, 4.55, 3.87]], "Zr": [[2.27, 6.78, 7.48], [0.04, 3.98, 5.96], [4.37, 8.76, 9.87], [3.94, 1.17, 2.33], [7.02, 8.92, 3.56]]}}, "density": {"method": "The volume that VASP's r²SCAN+rVV10 gave after the learned potential's quench.", "known_error": "It was 4% from the measured density (root mean square) in 45 oxide glasses and dense films.", "g_per_cm3": 7.32}, "thermal_conductivity": {"method": "Calculated by the harmonic theory of Allen and Feldman, in r²SCAN+rVV10 without spin, by our plane-wave PAW DFT code. That relaxed the cell's atoms again at its volume, to 0.003 eV/Å, and found its force constants by perturbation theory, at 500 eV and Γ. They were interpolated to 4×4×4 wavevectors, with the long-ranged forces of the Born charges. A mode's diffusivity sums its couplings to the others by the heat flux, and we gave that sum's delta function a Gaussian's standard deviation of 1.2 meV, which is four spacings of the lower half of the modes. The modes have Bose–Einstein statistics, and the structure is frozen at every temperature. Anharmonicity, the long free paths of sound waves, any electrons' heat and a film's interfaces are left out.", "known_error": "It usually reads low, and it failed its check on films. For about 55 bulk oxide glasses at room temperature, it gave a median 0.8 of the measured value, and 0.65 to 1.1 for eight in ten. About a quarter of those were measured as diffusivities, which we multiplied by our own heat capacities. For 19 oxide and nitride films the median was 0.8 too, but that range was 0.5 to 1.6, and it predicted the changes between one laboratory's films no better than assuming none. In–Zn and In–Ga–Zn oxides read 0.45 to 0.75, and no oxide of Hf or Zr could be checked. Other temperatures are nearly unchecked, and the cold values can be much lower still, as Si₃N₄'s was at 100 K.", "cautions": ["Some of these results are doubtful; see the notes after them."], "at_300_k_w_per_m_k": 0.95, "along_x_y_and_z_at_300_k_w_per_m_k": [0.979, 0.943, 0.928], "by_temperature_w_per_m_k": {"100 K": 0.417, "150 K": 0.612, "200 K": 0.762, "250 K": 0.871, "300 K": 0.95, "400 K": 1.05, "500 K": 1.1, "600 K": 1.14}, "notes_on_the_results": {"cautions": ["In this cell, some interpolated modes away from Γ are imaginary, and are left out.", "In this cell, halving or doubling the Gaussian changes the value at 100 K by 10%."]}}, "dielectric_response": {"method": "Perturbation theory in r²SCAN+rVV10 by our DFT code, on a shifted 2×2×2 mesh, with the ions' part from the harmonic modes at Γ. One soft mode can dominate that part in a cell.", "known_error": "These weren't themselves checked against measurements. In 356 oxide cells both constants were a median 2% above those of a method in VASP, whose static constant erred by about 25% against measured oxides. That one was 1.6 to 1.8 times too high for five of nine films with much La or Zr, and only 0.4 to 0.6 of the four highest measured constants, those of Nb₂O₅, SrTa₂O₆, LaLuO₃ and a bismuth borate.", "electronic_dielectric_constant": 5.03, "static_dielectric_constant": 27.4, "mean_born_charges_e": {"Hf": 5.27, "O": -2.58, "Ti": 4.91, "Zr": 5.39}}, "run_times": ["r²SCAN+rVV10 relaxation, perturbation theory with a field and Allen–Feldman sums in our DFT code (102 atoms): 731 s on 16 vCPUs (AMD EPYC)."]}